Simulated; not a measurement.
{"formula": "MgCd4S5", "space_group": "I-4", "property": "surface energy and band edges", "of": {"face": "(1 0 1)", "terminations": ["S, with Cd at 0.24 Å beneath it as cut", "Cd, with S at 0.18 Å beneath it as cut"]}, "method": {"name": "r²SCAN+rVV10 on a slab", "program": "dft"}, "notes": ["The cut breaks 8.0 Cd–S (2.53 to 2.54 Å) and 2.0 Mg–S (2.44 Å) bonds per nm², for the two new faces together.", "The slab's two sides differ, so its energy and stress are their means, and any pair of numbers is in the order of the terminations.", "The slab is bare and stoichiometric. A learned potential (PET-OMat) chose its cut.", "The remaining notes are on the crystal's structure and ground state.", "The gap in r²SCAN+rVV10 is typically 20 to 30% too narrow, by our tests."], "caution": "Some of these results are doubtful; see the notes after them.", "structure": {"cell": {"a": 9.181, "c": 5.81}, "sites": [["Mg", "2a", 0, 0, 0], ["Cd", "8g", 0.1005, 0.2981, 0.5008], ["S", "2c", 0, 0.5, 0.25], ["S", "8g", 0.0966, 0.8053, 0.7585]], "relaxed_in": "r²SCAN+rVV10", "starting_structure": "a calculated one, made by putting other elements into a structure from the Materials Project or the Crystallography Open Database and relaxing it with the learned potential PET-OMat", "slab": {"atoms": 50, "thickness_A": 24.5, "surface_cell": {"a": 7.11, "b": 7.11, "gamma": 80.4}}}, "values": {"mean_surface_energy_J_per_m2": null, "ionisation_energy_eV": null, "electron_affinity_eV": null}, "ground_state": {"method": "r²SCAN+rVV10", "program": "dft", "energy_above_hull_meV_per_atom": 14, "magnetic_order": "none"}, "notes_on_the_results": {"notes": ["As cut, the slab has an electric field inside, from a polar cut or from charge that passes between its sides, and it wasn't relaxed. Another termination of this face needn't have one. Such a field tilts a slab's levels, and makes its energy depend on its thickness. So its figures are unreliable, and none is given as a value."], "on_the_method": {"known_error": "None applies, since it gives no value."}}, "run_times": {"this_property": ["The learned potential PET-OMat, first guess at the structure, which DFT may not use (10 atoms): 8 s on 4 vCPUs (AMD EPYC).", "The learned potential PET-OMat, screening and relaxations of candidate slabs, 4 runs (at most 128 atoms): from 34 s (1 face) to 3.4 min (15 faces) on 16 vCPUs, summing to 6.4 min.", "r²SCAN+rVV10 relaxation in a fixed cell (50 atoms, 3 k-points, cell with vacuum, 5 steps): 1.9 min on 4 vCPUs (Intel Xeon Platinum 8375C).", "r²SCAN+rVV10 relaxation in a fixed cell, 5 runs (cell with vacuum): from 24 s (50 atoms, 3 k-points, 5 steps) to 51 s (40 atoms, 6 k-points, 7 steps) on 16 vCPUs (AMD EPYC), summing to 3.1 min.", "r²SCAN+rVV10 single point, 5 runs: from 7 s (10 atoms, 48 k-points) to 2.1 min (50 atoms, 4 k-points, cell with vacuum) on 4 vCPUs, summing to 3.5 min.", "r²SCAN+rVV10 single point, 15 runs: from 13 s (50 atoms, 3 k-points, cell with vacuum) to 3.7 min (50 atoms, 64 k-points, cell with vacuum) on 16 vCPUs, summing to 12 min.", "r²SCAN+rVV10 single point with band energies, 3 runs (cell with vacuum): from 86 s (60 atoms, 15 k-points, bands at 18 k-points) to 4.5 min (80 atoms, 6 k-points, bands at 17 k-points) on 16 vCPUs, summing to 9.2 min.", "r²SCAN+rVV10 single point with band energies (10 atoms, 45 k-points, bands at 1 k-point): 5 s on 4 vCPUs (AMD EPYC).", "HSE06 single point (10 atoms, 45 k-points): 12 s on 16 vCPUs (AMD EPYC).", "HSE06 single point, 3 runs (cell with vacuum): from 57 s (50 atoms, 2 k-points) to 3.2 min (50 atoms, 3 k-points) on 16 vCPUs, summing to 6.9 min.", "Together these used 11 vCPU-hours.", "These runs were for 5 cuts of its faces together."]}}